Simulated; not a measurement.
{"formula": "BaPd4SnAs2", "space_group": "P4/mmm", "property": "Bader charges", "method": {"name": "r²SCAN, with Bader's analysis of the density", "program": "our DFT code", "known_error": "In our tests on over 100 crystals, our DFT code's and VASP's mean charges of an element differed by 0.01 e in the median, and by about 0.3 e at most, in perchlorates, where our DFT code's match a calculation with all the electrons."}, "notes": ["A Bader charge is not an oxidation state: in a salt it's usually smaller, and in an alloy it also counts how the atoms share the space.", "Our own script averages the atoms' charges, and gives any maximum of the density on a bond between two like atoms of a non-metal or metalloid to those atoms.", "Electrons between the atoms, as in an electride, count as an atom's unless the density has a maximum there.", "The values leave out spin–orbit coupling."], "values": {"mean_charges_e": {"Ba": 1.31, "Pd": -0.32, "Sn": 0.71, "As": -0.37}, "mean_basin_volumes_Å3": {"Ba": 24.2, "Pd": 19.9, "Sn": 17.5, "As": 21.3}}, "structure": {"cell": {"a": 4.452, "c": 8.267}, "sites": [["Ba", "1a", 0, 0, 0], ["Pd", "4i", 0, 0.5, 0.3184], ["Sn", "1b", 0, 0, 0.5], ["As", "2h", 0.5, 0.5, 0.1671]], "relaxed_in": "r²SCAN", "starting_structure": "a calculated one from the Alexandria database"}, "ground_state": {"method": "r²SCAN", "program": "our DFT code", "energy_above_hull_meV_per_atom": 77, "magnetic_order": "none"}, "run_times": {"this_property": ["Our DFT code, r²SCAN single point with Bader charges (8 atoms, 512 k-points): 21 s on 4 vCPUs (AMD EPYC)."]}}